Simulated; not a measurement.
{"formula": "Rb2Sn(OH)6", "space_group": "R-3", "property": "elastic stiffness", "method": {"name": "r²SCAN, from the stresses under strains of about 1% with the atoms relaxed, at 0 K", "program": "dft", "known_error": "In our tests of r²SCAN on semiconductors and insulators without moments, the bulk modulus was typically 6% from the measured one (167 crystals), and the shear modulus 4%, mostly too high (57)."}, "notes": ["The constants are the independent ones, in Voigt's notation, with x along a and y in the plane of a and b.", "The first three moduli are a polycrystal's, as Hill's means of Reuss's and Voigt's bounds, and they give the sound speeds and the Debye temperature. The hydrostatic bulk modulus is a single crystal's, in the limit of zero pressure. The minimum conductivity is Cahill's estimate of what vibrations alone would carry in the same solid fully disordered, at high temperature, and isn't the crystal's.", "An elastically stable crystal can still have unstable vibrations.", "The values leave out spin–orbit coupling.", "The remaining notes are on the crystal's structure and ground state.", "The gap in r²SCAN is typically 20 to 30% too narrow, by our tests."], "caution": "Some of these results are doubtful; see the notes after them.", "structure": {"cell": {"a": 6.793, "c": 12.818}, "sites": [["Rb", "6c", 0, 0, 0.291], ["Sn", "3a", 0, 0, 0], ["O", "18f", 0.0506, 0.4715, 0.7597], ["H", "18f", 0.0148, 0.5698, 0.8011]], "relaxed_in": "r²SCAN", "starting_structure": "a calculated one, made by putting other elements into a structure from the Materials Project or the Crystallography Open Database and relaxing it with the learned potential PET-OMat"}, "values": {"bulk_modulus_GPa": 31.9, "shear_modulus_GPa": 13.3, "young_modulus_GPa": 35.1, "poisson_ratio": 0.32, "elastically_stable": true, "elastic_constants_GPa": {"C11": 48.1, "C12": 18.6, "C13": 27.4, "C33": 44.8, "C44": 19.9, "C14": 8.2, "C15": -2.3}, "density_g_per_cm3": 3.81, "hydrostatic_bulk_modulus_GPa": 31.8, "bulk_modulus_bounds_GPa": [31.8, 32.0], "shear_modulus_bounds_GPa": [11.3, 15.4], "universal_anisotropy_index": 1.8, "bulk_over_shear_modulus": 2.39, "young_moduli_along_x_y_z_GPa": [26.6, 26.6, 22.3], "linear_compressibilities_along_x_y_z_per_TPa": [11.7, 11.7, 8.0], "longitudinal_sound_speed_km_per_s": 3.61, "transverse_sound_speed_km_per_s": 1.87, "mean_sound_speed_km_per_s": 2.09, "debye_temperature_K": 277, "minimum_lattice_thermal_conductivity_W_per_m_K": 0.81}, "ground_state": {"method": "r²SCAN", "program": "dft", "energy_above_hull_meV_per_atom": 0, "magnetic_order": "none"}, "notes_on_the_results": {"notes": ["The crystal is so anisotropic that its polycrystal's shear modulus, and what follows from that, is only a rough guide."]}, "run_times": {"this_property": ["r²SCAN relaxation in a fixed cell for the elastic constants, 5 runs (15 atoms, 5×5×5 k-mesh): from 9 s (3 steps) to 22 s (5 steps) on 16 vCPUs (Intel Xeon), summing to 80 s."]}}